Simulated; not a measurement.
{"step": "C2H2* → 2 CH*", "face": "Ir(111)", "about": "Part of a network of reactions for the thermal atomic layer deposition of Ir on itself. The slab was cut from the crystal at rev-vdW-DF2's lattice (a = 3.859 Å), and is 11.1 Å thick, with its lowest 67% of atoms held. In rev-vdW-DF2's tests of this slab with Cl, CO and an adatom, a finer k-mesh than the energies' moved an energy of adsorption by up to 0.02 eV (1.0%), a wider cell (where the site was the same) by 0.05 eV (2.3%), and more held layers by 0.06 eV (2.9%), where the percentages are of those energies' mean size.", "method": "Plane-wave PAW DFT in our DFT code. rev-vdW-DF2 made the structures and vibrations, from starts that learned potentials proposed, and r²SCAN+rVV10, optB88-vdW and RPBE are single points on those structures. optB88-vdW is close kin to rev-vdW-DF2, so their agreement shows little, and RPBE has no dispersion, so it binds large fragments too weakly. A star marks what is adsorbed. Each fragment is alone in its cell on a clean face, where a film that grows is crowded and rough. Energies are electronic, with no zero-point energy unless they say so. The slab is Ir96, with its lowest 64 atoms held, in a cell of 1.03 nm² by 27.5 Å, with a dipole correction. Its k-mesh is 2×2 shifted for structures and 3×3 shifted for energies, which are extrapolated from a Gaussian smearing of 0.2 eV. Each energy had a search for lower electronic states. rev-vdW-DF2's also tested for a magnet, and the other methods have spin only where it found one. Wavenumbers are with the slab held still, so by the reduced mass the stretch of a bond to one of its atoms is too low, by up to about half where that atom is much the lighter. Reactants and products are each at their lowest found, and apart, from runs that aren't among those timed here. Free molecules and solids were relaxed in rev-vdW-DF2 too, in cells and meshes of their own, and each method has one cutoff for them and the slab. Atoms count as bonded within 1.22 times the sum of their covalent radii plus 0.1 Å, and hollows of different stacking aren't told apart.", "search": "The learned potential PET-MAD began 18 scans and 40 guesses with the bonds half made, and refined the lowest, which it also tried at 24 other places. Another learned potential climbed from 32 copies of the lowest tops. DFT tried 1 of the lowest paths, and a lower one may exist. Moves between sites and conformers are taken to be faster than the step. One calculator jumped between all these structures, which is the likely cause of any warning on its trajectory's energy.", "known_errors": ["Against 15 barriers of small molecules on Ru, Rh, Ir and NiAl, derived from measurements (three are those of functionals that match molecular beams, one of them RPBE), the mean absolute error was 0.41 eV (46% of the mean size) in rev-vdW-DF2, 0.50 (55%) in r²SCAN+rVV10, 0.35 (39%) in optB88-vdW and 0.16 (18%) in RPBE. On average rev-vdW-DF2 put the 7 from the gas 0.56 eV (77%) too low, the 5 splittings on the surface 0.29 eV (31%) too low and the 3 recombinations 0.28 eV (22%) too high. In rev-vdW-DF2, 29 differences between them of over 0.2 eV (0.87 on average) were 58% off, and 86% had the right sign. So rev-vdW-DF2 missed our pass mark (0.2 eV and 25%, with differences under 50% off and 85% right in sign). RPBE met it. Trends between faces are barely tested. No measured case had a halogen, a precursor or a large ligand, or was on Mo or a silicide.", "A random 162 steps were searched again on PET-MAD alone, about three times as hard and from another seed. In rev-vdW-DF2 its top was over 0.1 eV lower (about 14% of a typical barrier) in 24, and that much higher in 11. Only 10 of the lower ones were converged saddles that lead to the products, and those were at most 0.5 eV lower.", "As a test of the program alone, VASP made r²SCAN+rVV10 single points on the same structures for 1099 steps of smaller fragments without spin. Its barriers differed from our DFT code's by a mean 0.004 eV (0.6% of their mean size), and by at most 0.03."], "outcome": "The top is a saddle that was converged on DFT's forces, with a negative curvature along its mode. DFT relaxations from its two sides gave the structures before and after it. Those could stop at 0.05 eV/Å, so either may be a shelf and no true minimum. The C–C distance is already 2.19 Å in the minimum before this saddle, which is past what counts as a bond. DFT also followed that first stretch, and its top lies 0.03 eV lower in rev-vdW-DF2.", "top_above_the_reactants_eV": {"rev-vdW-DF2": 0.63, "r²SCAN+rVV10": 0.61, "optB88-vdW": 0.67, "RPBE": 0.66, "range": "0.06 eV, 9% of their mean size (0.06 eV without RPBE)"}, "top_above_the_free_molecule_eV": {"rev-vdW-DF2": -2.43, "r²SCAN+rVV10": -2.77, "optB88-vdW": -2.22, "RPBE": -1.65, "range": "1.12 eV, 49% of their mean size (0.55 eV without RPBE)", "signs": "agree"}, "reaction_energy_eV": {"rev-vdW-DF2": -0.63, "r²SCAN+rVV10": -0.71, "optB88-vdW": -0.56, "RPBE": -0.58, "range": "0.15 eV, 24% of their mean size (0.15 eV without RPBE)", "signs": "agree"}, "rates": {"about": "By transition-state theory, at kT/h over the highest in free energy of the top and the two sides, with no tunnelling, diffusion or count of equivalent paths. Where two fragments meet, a constant is per site, and is to be multiplied by both coverages. The adsorbate's atoms vibrate harmonically on a rigid slab, with imaginary modes and those under 50 cm⁻¹ raised to that, which understates the entropy of what is loosely bound.", "°C": [200, 300, 400], "forward": {"rev-vdW-DF2_zero_point_change_to_the_top_eV": -0.06, "rev-vdW-DF2_prefactor_over_the_top_at_300_°C_per_s": "5.1e+12", "log10_rate_constant_per_s": {"rev-vdW-DF2": [6.7, 7.7, 8.5], "r²SCAN+rVV10": [6.9, 7.9, 8.7], "optB88-vdW": [6.2, 7.4, 8.2], "RPBE": [6.4, 7.5, 8.3], "range": [0.7, 0.5, 0.5], "range_without_RPBE": [0.7, 0.5, 0.5]}}, "backward": {"rev-vdW-DF2_zero_point_change_to_the_top_eV": 0.0, "rev-vdW-DF2_prefactor_over_the_top_at_300_°C_per_s": "6.9e+12", "log10_rate_constant_per_s": {"rev-vdW-DF2": [-0.6, 1.8, 3.5], "r²SCAN+rVV10": [-1.2, 1.3, 3.0], "optB88-vdW": [-0.3, 2.0, 3.6], "RPBE": [-0.3, 2.0, 3.6], "range": [0.9, 0.7, 0.6], "range_without_RPBE": [0.9, 0.7, 0.6]}}, "from_the_gas": {"about": "Of an ideal gas that is trapped at every collision, and then either leaves or takes this step, on 15 sites a nm².", "collisions_per_site_and_s_at_10_Pa": [16000.0, 14000.0, 13000.0], "log10_chance_per_collision": {"rev-vdW-DF2": [0.0, 0.0, 0.0], "r²SCAN+rVV10": [0.0, 0.0, 0.0], "optB88-vdW": [0.0, 0.0, 0.0], "RPBE": [0.0, 0.0, 0.0], "range": [0.0, 0.0, 0.0], "range_without_RPBE": [0.0, 0.0, 0.0]}}}, "in_rev-vdW-DF2": {"apart": {"C2H2*": "C to 2 Ir (×2)", "CH*": "C to 3 Ir"}, "along_the_path": {"before": {"eV_against_the_top_on_the_structures_mesh": -0.14, "parting_C1–C3_Å": 2.19, "bonded": "C to 3 Ir (×2)"}, "top": {"eV_against_the_top_on_the_structures_mesh": 0.0, "parting_C1–C3_Å": 2.33, "bonded": "C to 3 Ir; C to 2 Ir"}, "after": {"eV_against_the_top_on_the_structures_mesh": -1.17, "parting_C1–C3_Å": 2.91, "bonded": "C to 3 Ir (×2)"}}, "at_the_top": {"bonds_to_the_slab_Å": {"C1–Ir(s)": [1.95, 2.04, 2.1], "C3–Ir(s)": [1.89, 2.0]}, "own_bonds_Å": {"C1–H2": 1.1, "C3–H4": 1.1}, "bader_charge_e": -0.5, "bader_charges_e": {"C1": -0.37, "H2": 0.1, "C3": -0.33, "H4": 0.11}, "work_function_eV": {"clean": 5.75, "with_it": 5.24}, "d_band_centre_of_the_bonded_atoms_when_clean_eV": -2.13, "largest_move_of_a_slab_atom_Å": 0.24, "wavenumbers_cm-1": "195i 348 475 543 637 688 704 764 864 880 3019 3038", "structure_Å": "C1 0.00 0.00 1.35; H2 -0.01 0.06 2.45; C3 0.48 -2.27 1.45; H4 0.35 -2.24 2.54; Ir(s) -1.33 -1.02 0.18; Ir(s) 1.46 -1.01 0.24; Ir(s) 0.07 1.45 0.05; Ir(s) 0.05 -3.49 0.07"}}, "notes": ["No barrier was sought between the gas and its adsorbed state."], "run_times": ["a search for a fragment's poses with the learned potential PET-MAD (100 atoms): 113 s on 16 vCPUs (AMD EPYC).", "a search for a step's saddles with the learned potential PET-MAD, 2 runs (100 atoms): 449 to 827 s each on 16 vCPUs (AMD EPYC).", "rev-vdW-DF2 search for a saddle and its ends in our DFT code, with the learned potential PET-MAD choosing the steps, 2 runs (100 atoms): 583 to 1,150 s each on 16 vCPUs (AMD EPYC).", "rev-vdW-DF2 relaxation of a slab in our DFT code (96 atoms): 58 s on 16 vCPUs (AMD EPYC).", "rev-vdW-DF2 single point on a slab in our DFT code, with a search for lower electronic states, 3 runs (96 to 100 atoms): 30 to 457 s each on 16 vCPUs (AMD EPYC).", "r²SCAN+rVV10 single point on a slab in our DFT code, with a search for lower electronic states, 2 runs (96 to 100 atoms): 206 to 256 s each on 16 vCPUs (AMD EPYC).", "optB88-vdW single point on a slab in our DFT code, with a search for lower electronic states, 2 runs (96 to 100 atoms): 52 to 60 s each on 16 vCPUs (AMD EPYC).", "RPBE single point on a slab in our DFT code, with a search for lower electronic states, 2 runs (96 to 100 atoms): 39 to 52 s each on 16 vCPUs (AMD EPYC).", "searches for saddles and their ends with a learned potential, and not DFT (100 atoms): 20 s on one shared H100.", "rev-vdW-DF2 force constants of an adsorbate by finite differences in our DFT code (100 atoms): 605 s on 16 vCPUs (AMD EPYC)."]}